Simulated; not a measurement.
{"formula": "SrCrO4", "space_group": "P2_1/c", "property": "Seebeck coefficient against doping and temperature", "of": {"carriers": "electrons"}, "method": {"name": "Boltzmann equation at a constant relaxation time, on HSE06's bands with spin–orbit coupling, as our own script fitted them to its levels and r²SCAN's", "program": "The DFT code and BoltzTraP2 26.3.1", "known_error": "In our only tests with gaps over 1 eV in r²SCAN, on three oxides and TiCoSb, whose gaps reach 2.2 eV, it fell short of all 14 measured coefficients, typically by a third."}, "notes": ["BoltzTraP2 interpolated the bands from 95 k-points that symmetry leaves distinct, and misses further points near the edges by about 3 meV.", "Each mass is that of one parabolic band with as many electrons and the same conductivity or Seebeck coefficient.", "The values without an axis are for grains of all orientations side by side. In so low a symmetry the axes are the conductivity's principal ones, which are found anew at each doping and temperature.", "While one sign of carrier conducts, the coefficient depends on how the relaxation time changes with energy, and not on its length. The second set of values has scattering in proportion to the density of states, which in doped crystals missed measurements by more, nearly always falling short, and sometimes had the wrong sign.", "Doping only moves the Fermi level in the static crystal's bands, which is crude at 10²¹ per cm³. Phonon drag and polarons are left out, and whether the crystal can be so doped or so heated isn't calculated.", "The remaining notes are on the crystal's structure and ground state.", "In a chromate or an alkali metal's vanadate, the gap in r²SCAN can be too wide, as four were by 15 to 23% in our tests."], "caution": "Some of these results are doubtful; see the notes after them.", "values": {"net_doping_per_cm3": [1e+18, 1e+19, 1e+20, 1e+21], "seebeck_coefficient_microvolt_per_K": {"300 K": [-802, -604, -406, -210], "600 K": [-854, -655, -457, -258], "900 K": [-878, -680, -482, -282]}, "seebeck_coefficient_with_scattering_by_density_of_states_microvolt_per_K": {"300 K": [-751, -552, -356, -172], "600 K": [-834, -636, -438, -242], "900 K": [-870, -672, -474, -276]}, "seebeck_coefficient_by_axis_microvolt_per_K": {"best conducting": {"300 K": [-806, -607, -409, -213], "600 K": [-849, -651, -452, -252], "900 K": [-871, -673, -474, -275]}, "second": {"300 K": [-785, -586, -388, -192], "600 K": [-840, -641, -443, -244], "900 K": [-868, -669, -471, -272]}, "third": {"300 K": [-829, -630, -432, -236], "600 K": [-880, -682, -484, -285], "900 K": [-901, -702, -504, -304]}}, "conductivity_over_relaxation_time_1e18_per_ohm_m_s": {"300 K": [0.0036, 0.036, 0.36, 3.4], "600 K": [0.0024, 0.024, 0.23, 2.2], "900 K": [0.0017, 0.017, 0.17, 1.7]}, "conductivity_over_relaxation_time_by_axis_1e18_per_ohm_m_s": {"best conducting": {"300 K": [0.0046, 0.046, 0.46, 4.3], "600 K": [0.003, 0.03, 0.3, 2.8], "900 K": [0.0021, 0.021, 0.21, 2.0]}, "second": {"300 K": [0.0041, 0.041, 0.41, 3.6], "600 K": [0.0023, 0.023, 0.23, 2.2], "900 K": [0.0016, 0.016, 0.16, 1.5]}, "third": {"300 K": [0.0022, 0.022, 0.22, 2.1], "600 K": [0.0018, 0.018, 0.18, 1.7], "900 K": [0.0015, 0.015, 0.15, 1.4]}}, "fermi_level_above_the_conduction_band_bottom_eV": {"300 K": [-0.19, -0.13, -0.07, 0.0], "600 K": [-0.43, -0.31, -0.19, -0.06], "900 K": [-0.68, -0.5, -0.32, -0.14]}, "conductivity_mass_in_electron_masses": {"300 K": [7.7, 7.7, 7.8, 8.4], "600 K": [12, 12, 12, 13], "900 K": [16, 16, 16, 17]}, "seebeck_mass_in_electron_masses": {"300 K": [11, 11, 11, 10], "600 K": [8.1, 8.1, 8.1, 7.8], "900 K": [6.6, 6.6, 6.5, 6.3]}, "highest_power_factor_over_relaxation_time_1e10_W_per_m_K2_s": {"300 K": 15, "600 K": 15, "900 K": 13}, "doping_at_that_power_factor_per_cm3": {"300 K": 1e+21, "600 K": 1e+21, "900 K": 1e+21}, "seebeck_coefficient_at_that_power_factor_microvolt_per_K": {"300 K": -210, "600 K": -258, "900 K": -282}, "gap_of_these_bands_eV": 4.27}, "structure": {"cell": {"a": 6.734, "b": 7.392, "c": 8.595, "beta": 126.57}, "sites": [["Sr", "4e", 0.1709, 0.1578, 0.2731], ["Cr", "4e", 0.3119, 0.6652, 0.1971], ["O", "4e", 0.1199, 0.6618, 0.6197], ["O", "4e", 0.2003, 0.5046, 0.2568], ["O", "4e", 0.33, 0.6019, 0.0238], ["O", "4e", 0.4071, 0.2202, 0.1217]], "relaxed_in": "r²SCAN", "starting_structure": "a measured one from the Crystallography Open Database"}, "ground_state": {"method": "r²SCAN", "program": "dft", "energy_above_hull_meV_per_atom": 0, "magnetic_order": "none"}, "notes_on_the_results": {"notes": ["The electrons are so heavy that they may hop rather than move in bands, which the calculation assumes.", "The bands are r²SCAN's, corrected by a fit to HSE06's own levels at 36 k-points. Near the edges the fit misses a point that is left out of it by about 3 meV, on average.", "The bands have a gap of 4.27 eV, against a gap of 3.13 eV in r²SCAN with spin–orbit coupling.", "Within 0.3 eV of their bottom, the conduction bands have minima at a point near k = (0.5, 0.27, 0) (one valley), at a point near k = (0.13, 0, 0.18) (2 valleys, 0.03 eV higher), at a point near k = (0.12, 0, 0.38) (2 valleys, 0.05 eV higher), at the zone-boundary point k = (0, 0, 0.5) (one valley, 0.08 eV higher) and further off at other points. Here k is in the reciprocal axes of the conventional cell. Valleys with a barrier of under 15 meV between them count as one.", "The highest power factor is sought among the dopings of 10¹⁷ to 10²¹ per cm³ that give the coefficient the carriers' own sign, and leave the Fermi level within 0.5 eV of the gap. At 300, 600 and 900 K it is still rising at one of those limits."]}, "run_times": {"this_property": ["r²SCAN+SOC single point with band energies, 5 runs (24 atoms, 36 k-points): from 18 s (bands at 6 k-points) to 50 s (bands at 42 k-points) on 16 vCPUs (AMD EPYC), summing to 3.0 min.", "Gaussian-process model of a hybrid's correction to the bands, 3 runs: 1 to 2 s each on 4 vCPUs (AMD EPYC), summing to 5 s.", "HSE06+SOC single point with band energies, 3 runs (24 atoms, 12 k-points, light settings): from 63 s (bands at 9 k-points) to 95 s (bands at 12 k-points) on 32 vCPUs (AMD EPYC), summing to 3.8 min.", "BoltzTraP2, band interpolation and Boltzmann transport (24 atoms, 22 bands, 95 irreducible k-points): 7 s on 4 vCPUs (AMD EPYC).", "BoltzTraP2, band interpolation and search for valleys (24 atoms, 22 bands, 95 irreducible k-points): 3 s on 4 vCPUs (AMD EPYC).", "Together these used 2.8 vCPU-hours."]}}